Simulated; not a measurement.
{"formula": "Ca3Zn4Sn2", "space_group": "C2/m", "property": "orbital make-up of the electronic states", "method": {"name": "r²SCAN, with Löwdin's projections of the states", "program": "our DFT code", "known_error": "In our tests on 61 crystals, our DFT code and VASP agreed within 0.05 eV on a centre and 1 point on a share nine times in ten, but another choice of orbitals often changes a share by 10 to 60% of itself, and typically moves a centre by 0.1 eV, or by 0.3 for an early metal's d and 0.7 for a metal's p."}, "notes": ["Our DFT code projects the states on free atoms' orbitals, made orthogonal by Löwdin's method, and our own script averages over energy, so counts and shares are approximate.", "A shell's centre is the mean energy of the middle 80% of its filled states, over all its element's atoms, and its marks are the means around their 10% and 90% points. Its count includes its share of the bonds, so a formally empty shell has one too.", "In our tests against measurement (in arXiv:1505.05245 and arXiv:2007.11150), r²SCAN put the d states of Zn and Cd 1.6 to 3.2 eV too high.", "Energies are from the Fermi level, and states are counted down to −17 eV. A shell may have gaps between its marks, so its centre is a mean and needn't be a level. Weight in a distant band can pull a mark far out, and the centre too.", "Densities of states are of both spins, and are converged to about 5%, except beside narrow peaks and in dips. Those at the Fermi level are averaged over about 0.1 eV, so beside a steep edge they take in its tail.", "The empty d shell of Ca is projected on for the shares, and not for the counts.", "The d shell of Ca is wide enough to take in part of the neighbours' states, so its weight at the Fermi level can be too high.", "These states are calculated without spin–orbit coupling, which would split Sn 5p."], "caution": "Some of these results are doubtful; see the notes after them.", "structure": {"cell": {"a": 10.984, "b": 4.55, "c": 8.902, "beta": 110.42}, "sites": [["Ca", "2a", 0, 0, 0], ["Ca", "4i", 0.3336, 0, 0.3299], ["Zn", "4i", 0.0606, 0, 0.4052], ["Zn", "4i", 0.2816, 0, 0.961], ["Sn", "4i", 0.3899, 0, 0.726]], "relaxed_in": "r²SCAN", "starting_structure": "a guess, made by putting other elements into a known structure and scaling its cell"}, "values": {"filled_shells": {"Zn 3d": {"electrons_per_atom": 10.0, "centre_eV": -7.55, "lower_mark_eV": -7.9, "upper_mark_eV": -7.2}, "Sn 5s": {"electrons_per_atom": 1.7, "centre_eV": -7.58, "lower_mark_eV": -8.9, "upper_mark_eV": -3.8}, "Sn 5p": {"electrons_per_atom": 4.3, "centre_eV": -2.24, "lower_mark_eV": -5.1, "upper_mark_eV": -0.8}}, "states_at_the_fermi_level_per_eV_per_atom": 0.3, "mean_states_per_eV_per_atom_in_ranges_from_the_fermi_level": {"−1.5 to 0 eV": 0.41, "−0.3 to 0 eV": 0.27, "0 to 0.3 eV": 0.29, "0 to 1.5 eV": 0.4}, "shares_at_the_fermi_level_percent": {"Ca 3d": 42, "Sn 5p": 13, "Sn 5s": 1, "Zn 3d": 1, "the rest": 44}, "states_at_the_fermi_level_per_eV_per_atom_of_its_element": {"Ca 3d": 0.38, "Zn 3d": 0.004, "Sn 5s": 0.009, "Sn 5p": 0.18}}, "ground_state": {"method": "r²SCAN", "program": "our DFT code", "energy_above_hull_meV_per_atom": 27, "magnetic_order": "none"}, "notes_on_the_results": {"notes": ["Within 1.5 eV of the Fermi level the density of states, per eV and atom and averaged over about 0.1 eV, is highest (0.69) at −1.45 eV. It stays above half of that from −2.53 to −0.68 eV, which reaches beyond those 1.5 eV. Within 1.5 eV of the Fermi level it is lowest (0.26) at −0.20 eV.", "The rest of the states lies in shells that aren't named, such as most elements' outer s, or in no orbital, as between the atoms. At the Fermi level it is so large that the named shells are a poor description. Most metals' empty p shells aren't projected on, so their neighbours' counts and shares take in part of that weight."]}, "run_times": {"this_property": ["Our DFT code, r²SCAN single point with density of states, 2 runs (9 atoms, 405 k-points, 2,048-point k-mesh for the density of states): 35 to 46 s each on 16 vCPUs (AMD EPYC).", "Of these, the runs added for the analysis of the shells (methods run: r²SCAN) used 12 vCPU-minutes.", "Of these, the runs added for the analysis of the Fermi level (methods run: r²SCAN) used 9.3 vCPU-minutes.", "A calculation may also rest on runs that weren't added for it."]}}